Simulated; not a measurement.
{"formula": "CH3CoNa3O7P2", "space_group": "P2_1/m", "property": "magnetic ground state among collinear orders", "method": {"name": "r²SCAN+rVV10", "program": "dft", "known_error": "On insulators without a U in our tests, it told rightly whether a magnet has a net moment or is an antiferromagnet in 124 of 135, missed measured ordered moments by 0.4 μB on average, and gave an order to 9 of 22 that really have none. Its competing phases and elements may have used one too. Put on one zero, their energies agreed within 0.13 meV per atom in nine of ten, but about one magnetic run in fifty ended in another state."}, "notes": ["The moments are spins alone, and a site's is that within a sphere whose radius is about 0.4 of its atom's shortest bond.", "Without a U, the gap in r²SCAN+rVV10 of a compound with moments on an open d shell can be several times too narrow."], "caution": "Some of these results are doubtful; see the notes after them.", "structure": {"cell": {"a": 7.588, "b": 7.291, "c": 7.862, "beta": 117.97}, "sites": [["Na", "2e", 0.382, 0.25, 0.2731], ["Na", "4f", 0.2005, 0.002, 0.4731], ["Co", "2a", 0, 0, 0], ["H", "2e", 0.121, 0.25, 0.8796], ["H", "4f", 0.4738, 0.13, 0.9545], ["C", "2e", 0.5645, 0.25, 0.9637], ["P", "2e", 0.6032, 0.25, 0.7536], ["P", "2e", 0.7851, 0.25, 0.1979], ["O", "2e", 0.1035, 0.25, -0.0066], ["O", "2e", 0.3977, 0.25, 0.5763], ["O", "2e", 0.7068, 0.25, 0.3456], ["O", "4f", 0.095, 0.5748, 0.7827], ["O", "4f", 0.2826, 0.5733, 0.2381]], "relaxed_in": "r²SCAN+rVV10", "starting_structure": "a measured one from the Crystallography Open Database"}, "values": {"magnetic_order": "antiferromagnetic", "kind_of_order_is_decided_in_this_method": true, "net_moment_μB_per_formula_unit": 0.0, "site_moments_μB": {"Co": [2.53, -2.53]}, "list_of_orders": [{"order": "the ground state's order (spins opposed in all of the Co–Co pairs at 3.65 Å, none at 7.59 Å and none at 7.86 Å)", "energy_meV_per_magnetic_atom": -27}, {"order": "spins opposed in all of the Co–Co pairs at 3.65 Å, none at 7.59 Å and all at 7.86 Å", "energy_meV_per_magnetic_atom": -27}, {"order": "spins opposed in all of the Co–Co pairs at 3.65 Å, all at 7.59 Å and all at 7.86 Å", "energy_meV_per_magnetic_atom": -27}, {"order": "spins opposed in all of the Co–Co pairs at 3.65 Å, all at 7.59 Å and none at 7.86 Å", "energy_meV_per_magnetic_atom": -27}, {"order": "parallel spins", "energy_meV_per_magnetic_atom": 0}]}, "ground_state": {"method": "r²SCAN+rVV10", "program": "dft", "energy_above_hull_meV_per_atom": 74}, "notes_on_the_results": {"notes": ["By their coarse meshes of k-points, the list's energies can be several meV off.", "Spins are opposed in all of the Co–Co pairs at 3.65 Å. The spins form alternating (010) layers, 3.6 Å apart.", "This is the lowest state found from 13 collinear starts. The list's distances and energies, per Co, are from rougher runs with fewer k-points, on the structure relaxed from parallel spins. With the two compared states relaxed and with the full k-points, this state lies 28 meV per Co below parallel spins. The list leaves out further states, from −13.1 up."]}}